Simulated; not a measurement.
{"formula": "RbKS2", "space_group": "P-62m", "property": "refractive index and optical absorption", "method": {"name": "r²SCAN+rVV10 by independent particles, moved to HSE06's gap, without excitons, local fields, phonons or spin–orbit coupling", "program": "dft", "known_error": "In our tests on 54 crystals with direct gaps over 1.2 eV, it missed the refractive index measured below the gap by 3% on average, while Abbe numbers were about a quarter too high, and absorption near the edge was often only half the measured."}, "notes": ["Local fields, which are strong in a molecule or a molecular ion, would lower the index most along its bonds, and can halve the birefringence.", "The onsets share the error of HSE06's gap. In our tests on 150 semiconductors to which it gave 1 to 4 eV, HSE06 missed the measured gap by 0.3 eV on average, and was up to about 1 eV too narrow in ionic ones.", "The remaining notes are on the crystal's structure and ground state.", "The gap in r²SCAN+rVV10 is typically 20 to 30% too narrow, by our tests."], "structure": {"cell": {"a": 8.584, "c": 5.993}, "sites": [["Rb", "3f", 0.363, 0, 0], ["K", "3g", 0.6941, 0, 0.5], ["S", "2e", 0, 0, 0.1778], ["S", "4h", "1/3", "2/3", 0.3225]], "relaxed_in": "r²SCAN+rVV10", "starting_structure": "a calculated one from the Open Quantum Materials Database"}, "values": {"refractive_index_at_long_wavelengths": 1.78, "electronic_permittivity": 3.18, "refractive_index_at_589_nm": 1.83, "refractive_index_at_589_nm_by_polarisation": {"across c": 1.74, "along c": 2.0}, "birefringence_at_long_wavelengths": 0.231, "birefringence_at_589_nm": 0.258, "abbe_number": 22, "onset_of_direct_absorption_at_1_per_μm_eV": 3.73, "onset_above_band_gap_eV": 1.08, "onset_of_direct_absorption_at_10_per_μm_eV": 4.69, "direct_absorption_at_589_nm_per_μm": 0, "efficiency_of_an_ideal_solar_cell_0.5_μm_thick_by_direct_absorption_percent": 2.8}, "ground_state": {"method": "r²SCAN+rVV10", "program": "dft", "energy_above_hull_meV_per_atom": 0, "magnetic_order": "none"}, "notes_on_the_results": {"notes": ["Every transition is moved up by 0.83 eV, which makes the least direct gap 2.83 eV, as in HSE06. The band gap in HSE06 is 2.65 eV, and without phonons nothing is absorbed between the two.", "The transition across r²SCAN+rVV10's least direct gap, at A, is weak: its Kane energy 2|p|²/m is 0.14 eV, as a mean over polarisations (0.21 across c and 0.00 along c). That is summed over the 2 transitions within about 0.03 eV of the lowest. The first transition at that point whose mean Kane energy is 1 eV or more lies 2.48 eV higher.", "Direct absorption that is under 1 per μm, but can still matter in a thick piece, begins at the least direct gap of 2.83 eV.", "Some polarisation reaches 1 per μm at 3.53 eV, and at 4.04 eV all of them do, a spread of 0.52 eV. By axis, it is first reached at 4.04 eV across c and 3.53 eV along c.", "Up to 10 eV, the mean ε₂, smoothed by 0.1 eV, has peaks of 5.7 at 7.7 eV and 2.9 at 9.3 eV.", "Sunlight (AM1.5G) offers 4.5 mA/cm² above the band gap of 2.65 eV, of which a film 500 nm thick on a mirror, with no reflection at its front, absorbs 1.3 by direct transitions. With only the radiative loss of a perfect absorber with that gap, a film's efficiency would be 2.8%."]}, "run_times": {"this_property": ["HSE06 single point with band energies (12 atoms, 36 k-points, bands at 2 k-points): 19 s on 16 vCPUs (AMD EPYC).", "r²SCAN+rVV10 single point with independent-particle optics (12 atoms, 80 k-points, 112 bands, k·p interpolation between the k-points): 67 s on 4 vCPUs (Intel Xeon).", "r²SCAN+rVV10 single point with independent-particle optics (12 atoms, 80 k-points, 1 k-point for the optics, 24 empty bands): 41 s on 4 vCPUs (Intel Xeon).", "Together these used 12 vCPU-minutes."]}}